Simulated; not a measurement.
{"formula": "Cs2ZrI4Cl2", "space_group": "C2/m", "property": "electric field gradients and quadrupole couplings", "method": {"name": "r²SCAN+rVV10", "program": "dft", "known_error": "In our tests on 74 crystals, 83 quadrupole couplings of various elements lay typically 10% from the measured ones, and within 25% four times in five, though small ones can be far off."}, "notes": ["The gradients are for atoms at rest. Vzz is the tensor's principal value of largest size. A coupling is the size of eQVzz/h, for the isotope's tabulated quadrupole moment Q (Stone, IAEA, INDC(NDS)-0833, 2021).", "Spin–orbit coupling is left out, which can move the gradients at and beside I. In our tests it moved some heavy elements' by next to nothing, and Bi's in Bi₂Se₃ by over half.", "The remaining notes are on the crystal's structure and ground state.", "The gap of a halide in r²SCAN+rVV10 is typically 25 to 35% too narrow, by our tests.", "With spin–orbit coupling a gap in r²SCAN+rVV10 is usually too narrow, so it needn't be nearer the real one than the gap without."], "caution": "Some of these results are doubtful; see the notes after them.", "structure": {"cell": {"a": 13.21, "b": 8.15, "c": 6.601, "beta": 97.91}, "sites": [["Cs", "4i", 0.3409, 0, 0.7011], ["Zr", "2a", 0, 0, 0], ["I", "8j", 0.1003, 0.25, 0.791], ["Cl", "4i", 0.1442, 0, 0.2749]], "relaxed_in": "r²SCAN+rVV10", "starting_structure": "a calculated one from the Alexandria database"}, "values": {"sites": {"Cs": {"Vzz_1e21_V_per_m2": -1.49, "asymmetry": 0.84, "isotope": "133Cs", "quadrupole_coupling_size_MHz": 0.123, "highest_NQR_line_MHz": 0.024}, "Zr": {"Vzz_1e21_V_per_m2": -9.42, "asymmetry": 0.07, "isotope": "91Zr", "quadrupole_coupling_size_MHz": 40.1, "highest_NQR_line_MHz": 12.0}, "I": {"Vzz_1e21_V_per_m2": 23.4, "asymmetry": 0.33, "isotope": "127I", "quadrupole_coupling_size_MHz": 388, "highest_NQR_line_MHz": 114}, "Cl": {"Vzz_1e21_V_per_m2": 5.1, "asymmetry": 0.43, "Vzz_axis": "towards a neighbouring Zr", "isotope": "35Cl", "quadrupole_coupling_size_MHz": 10.1, "highest_NQR_line_MHz": 5.19}}}, "ground_state": {"method": "r²SCAN+rVV10", "program": "dft", "energy_above_hull_meV_per_atom": 27, "magnetic_order": "none"}, "notes_on_the_results": {"notes": ["By Löwdin's projections, Cl's p orbital along the axis of Vzz holds 1.74 electrons, and the two across it 1.84 each on average. These counts move charge from anions to cations, so they compare only between sites with like neighbours, and to about 0.03 electron. In our tests an imbalance of under 0.2 electron followed the gradient poorly.", "Where the asymmetry is near 1, Vzz's sign and axis say little."]}, "run_times": {"this_property": ["r²SCAN+rVV10 single point with electric field gradients (9 atoms, 135 k-points): 12 s on 16 vCPUs (Intel Xeon).", "r²SCAN+rVV10 single point (9 atoms, 135 k-points): 13 s on 16 vCPUs (Intel Xeon).", "Together these used 6.7 vCPU-minutes."]}}